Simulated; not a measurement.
{"formula": "Sr6Mg7H26", "space_group": "C2/m", "property": "effective masses", "method": {"name": "r²SCAN without spin–orbit coupling or phonons, as the bare bands' conductivity masses, averaged over each edge's carriers at 300 K", "program": "The DFT code and BoltzTraP2 26.3.1", "known_error": "In our tests against HSE06 with spin–orbit coupling, r²SCAN's mean masses were 8% off for the electrons of 12 semiconductors and 13% off for the holes of nine, which were mostly too light."}, "notes": ["A carrier's mass is the harmonic mean over directions.", "The distance to the next band is the least at one k-point, among the states within 0.1 eV of the edge.", "Coordinates of k are in the reciprocal axes of the conventional cell.", "The remaining notes are on the crystal's structure and ground state.", "The measured crystal that matches it was made under high pressure, and may be only metastable at normal pressure.", "The gap in r²SCAN is typically 20 to 30% too narrow, by our tests."], "structure": {"cell": {"a": 18.14, "b": 5.618, "c": 11.549, "beta": 128.45}, "sites": [["Sr", "4i", 0.1443, 0, 0.4064], ["Sr", "4i", 0.1598, 0, 0.9018], ["Sr", "4i", 0.3512, 0, 0.8455], ["Mg", "2a", 0, 0, 0], ["Mg", "4h", 0, 0.2441, 0.5], ["Mg", "4i", 0.2783, 0, 0.2901], ["Mg", "4i", 0.4844, 0, 0.2207], ["H", "4i", 0.0931, 0, 0.5771], ["H", "4i", 0.1291, 0, 0.1684], ["H", "4i", 0.3503, 0, 0.0763], ["H", "4i", 0.3849, 0, 0.6708], ["H", "4i", 0.4122, 0, 0.4231], ["H", "8j", 0.0124, 0.2264, 0.6789], ["H", "8j", 0.0263, 0.2535, 0.9162], ["H", "8j", 0.2452, 0.2588, 0.6193], ["H", "8j", 0.2483, 0.2662, 0.8537]], "relaxed_in": "r²SCAN", "starting_structure": "a calculated one from the Materials Project"}, "values": {"electron_mass_mₑ": 1.0, "electron_masses_by_direction_mₑ": {"along b": 0.58, "at 2° from c": 1.0, "at 2° from the normal to the bc plane": 3.8}, "electron_density_of_states_mass_mₑ": 1.9, "effective_density_of_conduction_states_at_300_K_per_cm3": 6.5e+19, "conduction_bottom_at": "near k = (0.57, 0, −0.53)", "distance_to_the_next_conduction_band_eV": 0.14, "hole_mass_mₑ": 1.9, "hole_masses_by_direction_mₑ": {"along b": 0.99, "at 13° from a": 2.5, "at 13° from the normal to the ab plane": 6.7}, "hole_density_of_states_mass_mₑ": 4.1, "effective_density_of_valence_states_at_300_K_per_cm3": 2.1e+20, "valence_top_at": "near k = (0.16, 0.56, −0.27)", "distance_to_the_next_valence_band_eV": 0.33}, "ground_state": {"method": "r²SCAN", "program": "dft", "energy_above_hull_meV_per_atom": 3, "magnetic_order": "none"}, "run_times": {"this_property": ["r²SCAN single point with band energies, 6 runs (39 atoms, 24 k-points): from 6 s (bands at 2 k-points) to 32 s (bands at 320 k-points) on 16 vCPUs (AMD EPYC), summing to 2.1 min.", "BoltzTraP2, band interpolation and Boltzmann transport (39 atoms, 4 bands, 547 irreducible k-points): 4 s on 4 vCPUs (Intel Xeon).", "Together these used 35 vCPU-minutes."]}}